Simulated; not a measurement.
{"material": "amorphous SiO₂/largely crystalline HfO₂ with an oxide layer of 75% Sr and 25% Mg", "family": "dipole layers between amorphous silica and largely crystalline hafnia", "design": {"dopant": "Mg", "codopant": "Sr", "share": 75}, "added_cations_1e14_per_cm2": {"Mg": 1.81, "Sr": 5.44}, "method": "Learned potentials made this structure. NEP89 quenched the two films, and PET-MAD relaxed them, and then, with every mass set to 25 u, melted the middle of the stack at 5000 K, held it at 3200 K for 4.5 ps, cooled it to 1400 K in 9 ps and then to 100 K, and relaxed it. r²SCAN at 500 eV (PAW, Γ point, dipole correction) then relaxed it for up to 12 steps, towards 0.12 eV/Å. Atoms tagged 0 stayed where the potentials put them, and those tagged 2 moved as one body. The undoped stacks' and crystalline oxides' values were calculated beforehand in the DFT code, with the same PAW files. A threshold shift is the vacuum step of a blank, which is the same stack with a layer of HfO₂, less this stack's.", "check_against_measurements": "This method missed its check: for six elements, differences between mean shifts were 0.32 V off, where 0.25 was allowed and predicting no change gives 0.44. That supports a large change's direction, and not its size. The other quantities are unchecked. Measured with Sr alone, in other stacks: the most negative of five caps of unknown dose (Kirsch et al., Applied Physics Letters, 2008), whose shifts were 0.25 to 0.6 V in size (Sivasubramani et al., VLSI Symposium 2007).", "limits": "There is no silicon channel, gate metal or fixed charge, and the layer was put at the interface by hand. The potentials have no explicit long-range electrostatics. PET-MAD's energies favour large dipoles more than r²SCAN's do, so it probably exaggerates differences between layers. The slab's free faces can set its gap. The melt's height is fixed by an assumed volume for each oxide, which the added thickness mostly repeats.", "note": "This is one small glass. Its step scatters from glass to glass by 0.6 to 1.2 V, depending on the layer, so only the mean of many is a prediction. A state's shares are as the DFT code divides it among the atoms, and another division would give other shares.", "zero_of_the_shifts": "The blank only adds HfO₂ to HfO₂, which should shift nothing, yet its vacuum step lies 0.26 ± 0.05 V from that of the stack with no layer, for an unknown cause. So the zero of these shifts is unsure by about that much, and those from the blank were mostly more negative than the measured ones.", "threshold_shift_of_all_cells_V": {"mean": -1.016, "standard_error": 0.078, "cells": 127, "mean_from_the_stack_with_no_layer": -0.744}, "r2SCAN": {"vacuum_step_hafnia_less_silica_eV": 0.741, "slab_gap_eV": 3.109, "highest_filled_state_shares": {"O": 0.95, "Si": 0.0, "Hf": 0.05, "Sr": 0.0, "Mg": 0.0}, "lowest_empty_state_shares": {"O": 0.69, "Si": 0.25, "Hf": 0.0, "Sr": 0.05, "Mg": 0.01}, "threshold_shift_V": -2.136, "largest_force_left_eV_per_angstrom": 0.115, "dopants": {"Mg": {"effective_coordination_number": 4.21, "oxygen_bond_angstrom": 2.002, "share_of_its_oxygens_on_Si": 0.78, "share_of_its_oxygens_on_Hf": 0.33}, "Sr": {"effective_coordination_number": 4.67, "oxygen_bond_angstrom": 2.481, "share_of_its_oxygens_on_Si": 0.54, "share_of_its_oxygens_on_Hf": 0.58}}, "Si_O_Si_bridges": 42, "oxygens_on_one_Si": 12, "O_O_bonds": 0}, "structure_from_the_learned_potentials": {"cell_angstrom": [10.5, 10.5, 29.0], "elements": "O O Si O Si O O O O O Si Si O O O O O O O Si O O Si O O O O O Si O O O O Si O Si O Si O O Si O O O Si O O O Si O Si Si Si Si Si O O O O O O O O O Si Si Si Si O Si O Si O O O Hf O O O O O O O Hf Hf O O O O O Hf Hf O O O O O O Hf Hf O O Hf O Hf O O Hf Hf O Hf Hf O O Hf O Hf O O Hf O O O O O O Hf O Hf O O Hf O O O Hf O Hf Hf O O Hf Hf O Sr O O Sr Sr Mg O Sr O O Sr O O O Sr Mg", "tags": "1110110010000111110001001100101010111010100110110100000000110000011111112122121211122221112122111121111112211221122212222121222211221112112221121111111111111111", "positions_angstrom": [[1.903, 3.523, 12.235], [10.15, 4.763, 9.551], [1.25, 0.747, 9.286], [2.556, 7.418, 8.763], [0.374, 1.78, 14.575], [0.029, 1.26, 12.979], [2.048, 0.667, 7.936], [3.734, 3.728, 6.002], [1.334, 9.688, 9.869], [0.396, 8.59, 7.718], [4.088, 7.032, 8.413], [5.14, 9.681, 6.884], [4.251, 5.845, 7.325], [1.939, 1.376, 14.855], [6.084, 6.044, 12.006], [8.091, 2.197, 13.184], [0.189, 7.308, 9.949], [9.888, 5.97, 12.046], [7.866, 5.01, 7.613], [4.957, 4.532, 6.687], [5.914, 10.472, 8.085], [8.273, 10.469, 9.246], [1.022, 4.642, 8.576], [4.654, 8.32, 7.623], [9.008, 1.978, 10.821], [6.58, 9.039, 10.409], [7.579, 8.41, 7.914], [7.849, 2.363, 8.353], [9.059, 1.276, 12.291], [9.134, 9.117, 5.842], [8.367, 10.274, 12.133], [1.551, 3.405, 7.664], [6.798, 4.341, 10.004], [1.189, 8.236, 9.067], [6.062, 9.459, 12.923], [9.709, 6.085, 10.461], [4.212, 5.506, 14.125], [7.139, 3.821, 8.433], [4.047, 3.027, 10.903], [9.204, 5.132, 5.47], [2.5, 3.338, 10.767], [6.347, 9.361, 5.808], [3.873, 10.435, 6.21], [2.182, 4.591, 9.73], [5.672, 5.351, 13.539], [7.524, 7.031, 5.727], [6.874, 5.84, 14.504], [10.333, 1.319, 8.749], [2.306, 0.413, 6.352], [1.878, 1.799, 10.339], [7.704, 5.474, 6.065], [7.001, 9.549, 8.908], [0.225, 5.644, 5.858], [2.143, 3.384, 6.122], [7.676, 8.526, 6.289], [5.615, 3.677, 7.904], [6.231, 4.824, 5.658], [2.024, 1.841, 5.619], [5.24, 6.597, 9.57], [7.098, 2.814, 15.483], [0.423, 7.21, 5.402], [0.58, 5.734, 7.452], [1.295, 9.807, 5.687], [1.266, 4.502, 5.293], [0.193, 8.676, 6.127], [6.731, 2.556, 13.963], [6.505, 5.972, 10.43], [8.841, 1.452, 9.296], [8.062, 6.516, 10.277], [6.772, 10.168, 11.605], [6.221, 1.06, 11.131], [5.635, 10.325, 14.28], [9.116, 6.885, 21.872], [4.494, 2.189, 16.218], [7.367, 9.638, 23.645], [5.62, 8.349, 23.266], [2.646, 6.532, 17.331], [2.121, 4.365, 21.682], [3.749, 0.092, 20.08], [3.871, 1.955, 23.704], [2.297, 9.577, 17.321], [8.983, 7.371, 15.227], [3.81, 2.856, 20.212], [9.123, 3.106, 23.27], [0.368, 0.521, 22.171], [5.625, 4.357, 21.685], [0.372, 1.955, 23.699], [3.888, 6.008, 20.077], [0.596, 0.689, 20.057], [7.059, 8.33, 19.583], [9.118, 8.35, 23.264], [9.12, 8.097, 19.646], [3.864, 9.639, 23.64], [7.368, 7.198, 23.692], [4.526, 8.269, 18.983], [7.769, 3.028, 19.763], [5.523, 4.643, 18.462], [4.988, 10.28, 17.332], [7.368, 5.766, 22.166], [7.962, 6.201, 16.445], [7.475, 5.763, 20.065], [5.716, 1.582, 18.771], [5.752, 6.671, 19.201], [9.384, 9.794, 18.755], [2.08, 6.302, 19.166], [3.866, 7.2, 23.692], [3.869, 4.395, 23.637], [1.98, 9.873, 19.311], [3.117, 0.714, 16.496], [0.364, 9.64, 23.636], [3.867, 5.768, 22.166], [5.69, 3.277, 19.825], [7.363, 0.391, 20.167], [7.373, 1.953, 23.707], [3.869, 0.521, 22.178], [0.37, 4.396, 23.633], [1.938, 2.731, 19.675], [5.622, 9.608, 21.687], [2.119, 6.888, 21.868], [5.623, 3.103, 23.272], [2.122, 1.635, 21.883], [6.045, 3.757, 13.073], [5.618, 6.882, 21.875], [1.018, 8.144, 19.501], [2.116, 9.611, 21.682], [9.121, 4.36, 21.682], [2.122, 3.107, 23.268], [5.622, 1.632, 21.89], [6.216, 1.368, 16.888], [8.972, 7.099, 17.98], [9.119, 1.636, 21.886], [7.37, 0.518, 22.179], [9.877, 1.016, 15.539], [10.29, 2.954, 19.319], [2.048, 4.348, 18.609], [2.118, 8.352, 23.261], [2.288, 1.551, 18.091], [5.572, 9.949, 19.443], [0.368, 5.77, 22.16], [7.373, 4.394, 23.64], [9.113, 9.611, 21.685], [9.0, 1.282, 19.381], [9.062, 4.562, 19.332], [0.369, 7.2, 23.688], [3.132, 1.313, 12.762], [6.23, 6.856, 17.203], [0.055, 3.349, 14.828], [3.766, 4.446, 16.812], [1.05, 5.129, 13.617], [9.025, 2.784, 16.241], [5.592, 1.396, 13.726], [9.059, 9.523, 16.432], [0.123, 5.769, 20.005], [8.21, 1.424, 17.53], [4.172, 8.084, 16.487], [4.109, 10.025, 14.691], [6.774, 10.298, 15.408], [8.756, 4.507, 17.256], [8.146, 7.43, 13.076], [5.867, 2.922, 11.159]]}, "structure_after_r2SCAN": {"cell_angstrom": [10.5, 10.5, 29.0], "elements": "O O Si O Si O O O O O Si Si O O O O O O O Si O O Si O O O O O Si O O O O Si O Si O Si O O Si O O O Si O O O Si O Si Si Si Si Si O O O O O O O O O Si Si Si Si O Si O Si O O O Hf O O O O O O O Hf Hf O O O O O Hf Hf O O O O O O Hf Hf O O Hf O Hf O O Hf Hf O Hf Hf O O Hf O Hf O O Hf O O O O O O Hf O Hf O O Hf O O O Hf O Hf Hf O O Hf Hf O Sr O O Sr Sr Mg O Sr O O Sr O O O Sr Mg", "tags": "1110110010000111110001001100101010111010100110110100000000110000011111112122121211122221112122111121111112211221122212222121222211221112112221121111111111111111", "positions_angstrom": [[1.803, 3.57, 12.227], [10.131, 4.757, 9.523], [1.246, 0.753, 9.294], [2.556, 7.418, 8.763], [0.166, 1.761, 14.568], [-0.123, 1.271, 12.962], [2.048, 0.667, 7.936], [3.734, 3.728, 6.002], [1.335, 9.689, 9.859], [0.396, 8.59, 7.718], [4.088, 7.032, 8.413], [5.14, 9.681, 6.884], [4.251, 5.845, 7.325], [1.716, 1.334, 14.837], [6.011, 6.01, 11.948], [7.92, 2.238, 13.112], [0.18, 7.296, 9.924], [9.806, 5.976, 12.012], [7.866, 5.01, 7.613], [4.957, 4.532, 6.687], [5.914, 10.472, 8.085], [8.285, 10.456, 9.22], [1.022, 4.642, 8.576], [4.654, 8.32, 7.623], [8.936, 1.989, 10.804], [6.56, 9.003, 10.374], [7.579, 8.41, 7.914], [7.849, 2.363, 8.353], [8.917, 1.295, 12.278], [9.134, 9.117, 5.842], [8.244, 10.291, 12.116], [1.551, 3.405, 7.664], [6.784, 4.319, 9.993], [1.189, 8.236, 9.067], [5.938, 9.398, 12.831], [9.678, 6.083, 10.43], [4.044, 5.545, 13.995], [7.139, 3.821, 8.433], [3.991, 3.068, 10.912], [9.204, 5.132, 5.47], [2.448, 3.367, 10.79], [6.347, 9.361, 5.808], [3.873, 10.435, 6.21], [2.168, 4.615, 9.726], [5.515, 5.33, 13.466], [7.524, 7.031, 5.727], [6.716, 5.809, 14.418], [10.327, 1.318, 8.752], [2.306, 0.413, 6.352], [1.849, 1.819, 10.335], [7.704, 5.474, 6.065], [7.001, 9.549, 8.908], [0.225, 5.644, 5.858], [2.143, 3.384, 6.122], [7.676, 8.526, 6.289], [5.615, 3.677, 7.904], [6.231, 4.824, 5.658], [2.024, 1.841, 5.619], [5.231, 6.586, 9.541], [6.873, 2.755, 15.44], [0.423, 7.21, 5.402], [0.58, 5.734, 7.452], [1.295, 9.807, 5.687], [1.266, 4.502, 5.293], [0.193, 8.676, 6.127], [6.55, 2.52, 13.917], [6.482, 5.949, 10.402], [8.831, 1.446, 9.293], [8.028, 6.502, 10.214], [6.666, 10.152, 11.565], [6.137, 1.017, 10.999], [5.449, 10.244, 14.181], [8.711, 6.787, 21.736], [4.247, 2.088, 16.024], [6.961, 9.54, 23.51], [5.214, 8.251, 23.13], [2.287, 6.416, 17.168], [1.716, 4.267, 21.546], [3.366, -0.023, 19.937], [3.465, 1.857, 23.568], [1.946, 9.494, 17.189], [8.811, 7.297, 15.136], [3.42, 2.745, 20.119], [8.718, 3.008, 23.134], [-0.037, 0.423, 22.035], [5.219, 4.259, 21.549], [-0.033, 1.857, 23.563], [3.479, 5.929, 19.93], [0.239, 0.615, 19.922], [6.664, 8.224, 19.483], [8.712, 8.252, 23.128], [8.702, 8.006, 19.574], [3.459, 9.541, 23.504], [6.963, 7.1, 23.556], [4.162, 8.162, 18.796], [7.371, 2.917, 19.677], [5.114, 4.526, 18.343], [4.668, 10.177, 17.184], [6.963, 5.668, 22.03], [7.698, 6.163, 16.356], [7.088, 5.679, 19.923], [5.326, 1.486, 18.624], [5.363, 6.558, 19.054], [9.023, 9.705, 18.7], [1.688, 6.205, 19.005], [3.46, 7.102, 23.556], [3.463, 4.297, 23.502], [1.596, 9.768, 19.197], [2.855, 0.628, 16.465], [-0.041, 9.542, 23.5], [3.462, 5.67, 22.03], [5.295, 3.162, 19.712], [6.964, 0.287, 20.032], [6.967, 1.855, 23.571], [3.464, 0.423, 22.042], [-0.035, 4.298, 23.497], [1.55, 2.644, 19.586], [5.217, 9.51, 21.551], [1.714, 6.79, 21.732], [5.218, 3.005, 23.136], [1.716, 1.537, 21.748], [5.854, 3.725, 13.043], [5.213, 6.784, 21.74], [0.664, 8.04, 19.347], [1.711, 9.513, 21.546], [8.716, 4.262, 21.546], [1.716, 3.009, 23.132], [5.216, 1.534, 21.754], [5.942, 1.268, 16.784], [8.622, 7.128, 17.842], [8.714, 1.538, 21.75], [6.965, 0.42, 22.043], [9.633, 0.985, 15.48], [9.9, 2.853, 19.168], [1.635, 4.252, 18.5], [1.712, 8.254, 23.125], [1.988, 1.508, 17.975], [5.192, 9.836, 19.322], [-0.038, 5.672, 22.024], [6.968, 4.296, 23.504], [8.707, 9.513, 21.549], [8.626, 1.181, 19.302], [8.671, 4.442, 19.26], [-0.036, 7.102, 23.552], [3.013, 1.37, 12.851], [5.915, 6.743, 17.071], [-0.128, 3.33, 14.83], [3.364, 4.269, 16.74], [0.872, 5.145, 13.665], [8.788, 2.727, 16.242], [5.474, 1.319, 13.611], [8.925, 9.422, 16.378], [-0.288, 5.698, 19.875], [7.902, 1.341, 17.442], [3.852, 7.965, 16.329], [3.902, 9.955, 14.499], [6.554, 10.198, 15.336], [8.424, 4.467, 17.182], [8.012, 7.423, 13.023], [5.803, 2.883, 11.138]]}, "run_times": ["melt and quench of 2 cells with the learned potential PET-MAD, 64 runs (160 atoms): 2,063 to 6,401 s each on 4 vCPUs (AMD EPYC, Intel Xeon).", "r²SCAN relaxation, 127 runs (160 atoms): 87 to 799 s each on 16 vCPUs (AMD EPYC, Intel Xeon).", "HSE06 single point, 4 runs (160 atoms): 402 to 529 s each on 16 vCPUs (AMD EPYC)."]}